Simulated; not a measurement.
{"step": "SiI2* → SiI* + I*", "face": "tetragonal MoSi₂(112)", "about": "Part of a network of reactions for the thermal atomic layer deposition of MoSi2 on itself. The slab was cut from the crystal at rev-vdW-DF2's lattice (a = 3.215, c = 7.867 Å), and is 8.3 Å thick, with its lowest 57% of atoms held and Si outermost. In rev-vdW-DF2 it had the lowest surface energy of 19 endings of 9 low-index faces that aren't polar, each in its smallest cell, at chemical potentials midway between those of the film's equilibria with its two neighbouring solids. In rev-vdW-DF2's tests of this slab with Cl, CO and an adatom, a finer k-mesh than the energies' moved an energy of adsorption by up to 0.02 eV (1.8%), a wider cell (where the site was the same) by 0.03 eV (2.3%), and more held layers by 0.09 eV (7.4%), where the percentages are of those energies' mean size. Its outer atoms shift off their symmetric places, in patterns that lie within 0.02 eV a cell of one another. The film is taken to be this form of the crystal, though it may grow in another, or be amorphous.", "method": "Plane-wave PAW DFT in our DFT code. rev-vdW-DF2 made the structures and vibrations, from starts that learned potentials proposed, and r²SCAN+rVV10, optB88-vdW and RPBE are single points on those structures. optB88-vdW is close kin to rev-vdW-DF2, so their agreement shows little, and RPBE has no dispersion, so it binds large fragments too weakly. A star marks what is adsorbed. Each fragment is alone in its cell on a clean face, where a film that grows is crowded and rough. Energies are electronic, with no zero-point energy unless they say so. The slab is Mo24Si60, with its lowest 48 atoms held, in a cell of 1.24 nm² by 25 Å, with a dipole correction. Its k-mesh is 2×2 shifted for structures and 3×3 for energies, which are extrapolated from a Gaussian smearing of 0.2 eV. Each energy had a search for lower electronic states. rev-vdW-DF2's also tested for a magnet, and the other methods have spin only where it found one. Wavenumbers are with the slab held still, so by the reduced mass the stretch of a bond to one of its atoms is too low, by up to about half where that atom is much the lighter. Reactants and products are each at their lowest found, and apart, from runs that aren't among those timed here. Free molecules and solids were relaxed in rev-vdW-DF2 too, in cells and meshes of their own, and each method has one cutoff for them and the slab. Atoms count as bonded within 1.22 times the sum of their covalent radii plus 0.1 Å, and hollows of different stacking aren't told apart.", "search": "The learned potential PET-MAD began 18 scans and 40 guesses with the bonds half made, and refined the lowest, which it also tried at 24 other places. Another learned potential climbed from 32 copies of the lowest tops. DFT tried 3 of the lowest paths, and a lower one may exist. Moves between sites and conformers are taken to be faster than the step. One calculator jumped between all these structures, which is the likely cause of any warning on its trajectory's energy.", "known_errors": ["Against 15 barriers of small molecules on Ru, Rh, Ir and NiAl, derived from measurements (three are those of functionals that match molecular beams, one of them RPBE), the mean absolute error was 0.41 eV (46% of the mean size) in rev-vdW-DF2, 0.50 (55%) in r²SCAN+rVV10, 0.35 (39%) in optB88-vdW and 0.16 (18%) in RPBE. On average rev-vdW-DF2 put the 7 from the gas 0.56 eV (77%) too low, the 5 splittings on the surface 0.29 eV (31%) too low and the 3 recombinations 0.28 eV (22%) too high. In rev-vdW-DF2, 29 differences between them of over 0.2 eV (0.87 on average) were 58% off, and 86% had the right sign. So rev-vdW-DF2 missed our pass mark (0.2 eV and 25%, with differences under 50% off and 85% right in sign). RPBE met it. Trends between faces are barely tested. No measured case had a halogen, a precursor or a large ligand, or was on Mo or a silicide.", "A random 162 steps were searched again on PET-MAD alone, about three times as hard and from another seed. In rev-vdW-DF2 its top was over 0.1 eV lower (about 14% of a typical barrier) in 24, and that much higher in 11. Only 10 of the lower ones were converged saddles that lead to the products, and those were at most 0.5 eV lower.", "As a test of the program alone, VASP made r²SCAN+rVV10 single points on the same structures for 1099 steps of smaller fragments without spin. Its barriers differed from our DFT code's by a mean 0.004 eV (0.6% of their mean size), and by at most 0.03."], "outcome": "The top is a saddle that was converged on DFT's forces, with a negative curvature along its mode. DFT relaxations from its two sides gave the structures before and after it. Those could stop at 0.05 eV/Å, so either may be a shelf and no true minimum.", "top_above_the_reactants_eV": {"rev-vdW-DF2": 0.04, "r²SCAN+rVV10": 0.06, "optB88-vdW": 0.05, "RPBE": 0.06, "range": "0.02 eV, of values near zero (0.02 eV without RPBE)"}, "top_above_the_free_molecule_eV": {"rev-vdW-DF2": -2.36, "r²SCAN+rVV10": -2.65, "optB88-vdW": -2.31, "RPBE": -1.41, "range": "1.24 eV, 57% of their mean size (0.34 eV without RPBE)", "signs": "agree"}, "reaction_energy_eV": {"rev-vdW-DF2": -0.32, "r²SCAN+rVV10": -0.41, "optB88-vdW": -0.26, "RPBE": -0.48, "range": "0.22 eV, 60% of their mean size (0.15 eV without RPBE)", "signs": "agree"}, "rates": {"about": "By transition-state theory, at kT/h over the highest in free energy of the top and the two sides, with no tunnelling, diffusion or count of equivalent paths. Where two fragments meet, a constant is per site, and is to be multiplied by both coverages. The adsorbate's atoms vibrate harmonically on a rigid slab, with imaginary modes and those under 50 cm⁻¹ raised to that, which understates the entropy of what is loosely bound.", "°C": [200, 300, 400], "forward": {"rev-vdW-DF2_zero_point_change_to_the_top_eV": -0.01, "rev-vdW-DF2_prefactor_over_the_top_at_300_°C_per_s": "1.5e+12", "log10_rate_constant_per_s": {"rev-vdW-DF2": [11.8, 11.9, 11.9], "r²SCAN+rVV10": [11.6, 11.7, 11.8], "optB88-vdW": [11.7, 11.8, 11.8], "RPBE": [11.6, 11.7, 11.8], "range": [0.2, 0.2, 0.1], "range_without_RPBE": [0.2, 0.2, 0.1]}}, "backward": {"rev-vdW-DF2_zero_point_change_to_the_top_eV": 0.0, "rev-vdW-DF2_prefactor_over_the_top_at_300_°C_per_s": "1.4e+12", "log10_rate_constant_per_s": {"rev-vdW-DF2": [8.3, 9.0, 9.4], "r²SCAN+rVV10": [7.1, 8.0, 8.6], "optB88-vdW": [8.8, 9.4, 9.8], "RPBE": [6.3, 7.3, 8.1], "range": [2.5, 2.1, 1.7], "range_without_RPBE": [1.7, 1.4, 1.2]}}, "from_the_gas": {"about": "Of an ideal gas that is trapped at every collision, and then either leaves or takes this step, on 15 sites a nm².", "collisions_per_site_and_s_at_10_Pa": [4800.0, 4400.0, 4000.0], "log10_chance_per_collision": {"rev-vdW-DF2": [0.0, 0.0, 0.0], "r²SCAN+rVV10": [0.0, 0.0, 0.0], "optB88-vdW": [0.0, 0.0, 0.0], "RPBE": [0.0, 0.0, 0.0], "range": [0.0, 0.0, 0.0], "range_without_RPBE": [0.0, 0.0, 0.0]}}}, "in_rev-vdW-DF2": {"apart": {"SiI2*": "Si to 1 Mo and 1 Si", "I*": "I to 1 Si", "SiI*": "Si to 1 Mo and 4 Si"}, "along_the_path": {"before": {"eV_against_the_top_on_the_structures_mesh": -0.04, "parting_Si2–I3_Å": 2.54, "bonded": "Si to 1 Mo and 1 Si"}, "top": {"eV_against_the_top_on_the_structures_mesh": 0.0, "parting_Si2–I3_Å": 2.63, "bonded": "Si to 1 Mo and 2 Si; I to 1 Si"}, "after": {"eV_against_the_top_on_the_structures_mesh": -0.33, "parting_Si2–I3_Å": 4.0, "bonded": "Si to 1 Mo and 2 Si; I to 1 Si"}}, "at_the_top": {"bonds_to_the_slab_Å": {"Si2–Si(s)": [2.35, 2.82], "Si2–Mo(s)": [2.52], "I3–Si(s)": [3.11]}, "own_bonds_Å": {"I1–Si2": 2.53, "Si2–I3": 2.63}, "bader_charge_e": -0.27, "bader_charges_e": {"I1": -0.42, "Si2": 0.52, "I3": -0.37}, "work_function_eV": {"clean": 4.58, "with_it": 4.8}, "d_band_centre_of_the_bonded_atoms_when_clean_eV": -0.28, "largest_move_of_a_slab_atom_Å": 0.4, "wavenumbers_cm-1": "17i 23 37 63 66 103 239 269 374", "structure_Å": "I1 0.00 0.00 2.85; Si2 1.51 -1.33 1.33; I3 1.60 -3.60 2.67; Mo(s) 1.28 -1.81 -1.13; Si(s) 0.48 0.55 -0.50; Si(s) 3.39 -0.42 0.25; Si(s) 0.06 -3.68 -0.03"}}, "notes": ["No barrier was sought between the gas and its adsorbed state."], "doubts": ["Some of these results are doubtful; see the notes after them."], "notes_on_the_results": {"doubts": ["SiI2* has a pose 0.12 eV lower in rev-vdW-DF2 that counts as broken, though its Si–I distance is only 3.30 Å, so its energy depends on where a bond is taken to end.", "SiI* moves distant atoms of the slab by up to 0.43 Å, so its energy may include a change of the face itself."]}, "run_times": ["a search for a fragment's poses with the learned potential PET-MAD (87 atoms): 437 s on 16 vCPUs (AMD EPYC).", "a search for a step's saddles with the learned potential PET-MAD (87 atoms): 1,058 s on 16 vCPUs (AMD EPYC).", "rev-vdW-DF2 search for a saddle and its ends in our DFT code, with the learned potential PET-MAD choosing the steps (87 atoms): 817 s on 16 vCPUs (AMD EPYC).", "rev-vdW-DF2 relaxation of a slab in our DFT code (84 atoms): 23 s on 16 vCPUs (AMD EPYC).", "rev-vdW-DF2 single point on a slab in our DFT code, with a search for lower electronic states, 3 runs (84 to 87 atoms): 16 to 309 s each on 16 vCPUs (AMD EPYC).", "r²SCAN+rVV10 single point on a slab in our DFT code, with a search for lower electronic states, 2 runs (84 to 87 atoms): 92 to 162 s each on 16 vCPUs (AMD EPYC).", "optB88-vdW single point on a slab in our DFT code, with a search for lower electronic states, 2 runs (84 to 87 atoms): 29 to 63 s each on 16 vCPUs (AMD EPYC).", "RPBE single point on a slab in our DFT code, with a search for lower electronic states, 2 runs (84 to 87 atoms): 41 to 48 s each on 16 vCPUs (AMD EPYC).", "searches for saddles and their ends with a learned potential, and not DFT (87 atoms): 18 s on one shared H100.", "rev-vdW-DF2 force constants of an adsorbate by finite differences in our DFT code (87 atoms): 264 s on 16 vCPUs (AMD EPYC)."]}